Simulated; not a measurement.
{"formula": "HgS", "space_group": "Pmmn", "property": "spin–orbit splittings at the band edges", "method": {"name": "r²SCAN with spin–orbit coupling", "program": "dft", "known_error": "In our tests on 11 semiconductors with no atom heavier than tellurium, r²SCAN's split-off energies were typically 5% under the measured ones (in Carrier and Wei, arXiv:cond-mat/0403409), while its gaps are usually too narrow, and its spin splittings have had only one test against measurement (Sakano et al., arXiv:1205.3005)."}, "notes": ["The bands, and so the gap, were made self-consistent with spin–orbit coupling, with no atom moved.", "The crystal has an inversion, which with time reversal keeps every level twofold, so no band's spins are split."], "caution": "The crystal's structure or ground state is in some doubt; see the notes after the results.", "structure": {"origin_choice": 2, "cell": {"a": 4.221, "b": 12.604, "c": 5.672}, "sites": [["Hg", "2a", 0.25, 0.25, 0.0005], ["Hg", "4e", 0.25, 0.6094, 0.572], ["S", "2b", 0.25, 0.75, 0.2569], ["S", "4e", 0.25, 0.0692, 0.2108]], "relaxed_in": "r²SCAN+rVV10", "starting_structure": "a calculated one from the Alexandria database"}, "values": {"r²SCAN_gap_without_the_coupling_eV": 0.4, "r²SCAN_gap_with_the_coupling_eV": 0.39, "valence_top_at": "Γ", "conduction_bottom_at": "Γ", "valence_spin_splitting_meV": 0, "valence_spin_splitting_coefficient_α_eV_Å": 0, "conduction_spin_splitting_meV": 0, "conduction_spin_splitting_coefficient_α_eV_Å": 0}, "measured": ["Measured on HgS (phase not stated): band gap 2.0 eV (pigment vermilion).", "Measured on HgS (α (cinnabar, hexagonal), P3121): band gap 2.0 eV.", "Measured on HgS (red HgS, P3121): band gap 2.1 eV."], "ground_state": {"method": "r²SCAN+rVV10", "program": "dft", "energy_above_hull_meV_per_atom": 120, "magnetic_order": "none"}, "notes_on_the_results": {"notes": ["Without the coupling, neither edge is a threefold level that lies clear of the other bands, so no split-off energy is given.", "The remaining notes are on the crystal's structure and ground state.", "The crystal's relaxation moved far from the starting structure.", "The crystal lies 120 meV per atom above another structure of this formula, a measured one (COD 9012082) in space group P3_221.", "In r²SCAN+rVV10, a gap as narrow as this crystal's is often half the real one, or less."]}, "run_times": {"this_property": ["r²SCAN single point, 2 runs (12 atoms): 8 s (32 k-points) and 15 s (140 k-points) on 4 vCPUs (AMD EPYC).", "r²SCAN single point with band energies (12 atoms, 72 k-points, bands at 110 k-points): 10 s on 16 vCPUs (AMD EPYC).", "r²SCAN single point with band energies, 2 runs (12 atoms, 72 k-points, bands at 4 k-points): 10 s each on 4 vCPUs (AMD EPYC).", "r²SCAN+SOC single point with band energies (12 atoms, 60 k-points, with a search for the band edges over many further k-points): 14 s on 16 vCPUs (AMD EPYC).", "Together these used 9.3 vCPU-minutes."]}}